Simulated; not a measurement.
{"formula": "Mg6ZrO8", "space_group": "Fm-3m", "property": "point defect", "of": {"defect": "Cl on O's site", "site": ["O", "24e", 0.2404, 0, 0]}, "method": {"name": "HSE06 supercell at one k-point, with the atoms held where r²SCAN left them after a search in PBEsol, and corrected for its size", "program": "VASP 6.6.1, with our DFT code for the band gap and the permittivities, and pydefect 0.10.1 for the correction"}, "notes": ["Only the nearest neighbours are listed, so longer bonds may be left out.", "The remaining notes are on the crystal's structure and ground state.", "The gap in r²SCAN is typically 20 to 30% too narrow, by our tests."], "caution": "Some of these results are doubtful; see the notes after them.", "values": {"host_band_gap_eV": 6.21, "stable_charges": [1, 0], "further_charges_may_be_stable": true, "transition_levels": [{"charges": "+1/0", "above_valence_band_eV": 5.52, "below_conduction_band_eV": 0.7}]}, "structure": {"cell": {"a": 8.577}, "sites": [["Mg", "24d", 0, 0.25, 0.25], ["Zr", "4a", 0, 0, 0], ["O", "8c", 0.25, 0.25, 0.25], ["O", "24e", 0.2404, 0, 0]], "relaxed_in": "r²SCAN", "starting_structure": "a guess, made by putting other elements into a structure that a learned potential had relaxed, and scaling its cell"}, "ground_state": {"method": "r²SCAN", "program": "our DFT code", "energy_above_hull_meV_per_atom": 139, "magnetic_order": "none"}, "notes_on_the_results": {"notes": ["The perfect crystal gains by a distortion that a defect or a carrier set off in another calculation, so it is probably unstable at 0 K, and these numbers are for the undistorted form.", "Charges from +1 to −1 were calculated, in a supercell of 90 atoms whose images lie 10.5 Å apart. There, at one mean-value k-point, away from Γ, VASP relaxed eleven defect structures with PBEsol, and then, with r²SCAN, the best at each charge that the defect held. A relaxation stops, often at its first step in the second functional, once it is predicted to gain under 4 meV more in the first or 8 meV in the second, and that gain is counted. One that runs out of steps may have up to 50 meV left. The size correction (after Kumagai and Oba) uses a static permittivity of 12.2. Of two sites it is on the one that is lowest at a charge of +1, by 1.07 eV in PBEsol. Its other charges were started only there, and on another site its levels may differ.", "VASP then ran HSE06 on two of the defect's structures and on the perfect cell, with the atoms held. Those are the states that were stable in r²SCAN or might become so, and the hybrid hasn't tested any other charge. The valence-band top is the perfect cell's highest level, moved by r²SCAN's step from its k-point to the true top, and the gap of 6.2 eV is HSE06's by our DFT code.", "As the Fermi level rises through the gap, the defect's charge goes from +1 to 0. (+1/0) lies 5.52 eV above the valence-band top and 0.70 eV below the conduction-band bottom. No negative state was found to be stable in the gap (but no starting structure put a second electron into the first one's distortion).", "Counting from the valence-band top, the study from r²SCAN's energies, in the same gap, has (+1/0) at 4.54 eV. That study's energy at a charge of 0 isn't plain r²SCAN's, whose self-interaction tends to spread a carrier. The trapped electron's energy is taken from its orbital, as calculated in the same structure without that carrier.", "At a charge of +1, it has 4 Mg at 2.43 Å, 1 Zr at 2.62 Å and 4 O at 2.86 Å, where O had 1 Zr at 2.06 Å and 4 Mg at 2.15 Å, and lies 0.5 Å off the site. At a charge of 0, with one unpaired electron and 84% of the atoms' spin on one Zr, it has 4 Mg at 2.45 Å, 1 Zr at 2.57 Å and 4 O at 2.84 Å, where O had 1 Zr at 2.06 Å and 4 Mg at 2.15 Å, and lies 0.5 Å off the site.", "With self-interaction taken out, the study in r²SCAN traps an electron 1.67 eV from the conduction-band bottom, at a charge of 0. Methods can differ by half an eV or more on such a carrier, even on one structure.", "HSE06 often makes so wide a gap too narrow, by a few tenths of an eV or, in the widest, by over 2 eV, so levels may lie further from one edge or both than is given, and one just inside the true gap may be missed."], "on_the_method": {"known_error": "Twenty donors' levels were 0.13 eV from measured ones on average, but the eight deeper than 0.1 eV were 0.3 off and the worst 1.2."}}, "run_times": {"this_property": ["Our DFT code, r²SCAN single point (15 atoms, 4×4×4 k-mesh): 4 s on 4 vCPUs (AMD EPYC).", "Our DFT code, HSE06 single point with band energies (15 atoms, 3×3×3 k-mesh, bands at 1 k-point): 13 s on 16 vCPUs (AMD EPYC).", "Our DFT code, r²SCAN single point with band energies (15 atoms, 5×5×5 k-mesh, bands at 4 k-points): 6 s on 4 vCPUs (AMD EPYC).", "Our DFT code, r²SCAN DFPT Γ-point phonons, permittivity and Born charges with their ground state (15 atoms, 4×4×4 k-mesh, further k-points of its own for the field's response): 17 s on 16 vCPUs (AMD EPYC).", "pydefect, finite-size charge corrections, 16 runs: 2 to 3 s each on 4 vCPUs (AMD EPYC), summing to 38 s.", "Its runs, timed or not, include those on the perfect crystal, and the semilocal search for the defect's structures."]}}